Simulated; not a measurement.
{"material": "amorphous Si₇₃Mg₁₅Y₁₂ oxide", "nominal_atomic_percent": {"Mg": 5.38, "O": 64.16, "Si": 26.16, "Y": 4.3}, "how_its_cells_were_made": "The learned potential PET-MAD-S 1.6 cooled 6 melts of about 100 atoms (starting temperature 3800 to 4300 K) at 83 to 95 K/ps, with its pressure corrected to DFT's, to 45% of their starting temperature, and then to 300 K in a few ps. VASP, in r²SCAN+rVV10 without spin, then relaxed each glass's atoms and volume at 0 K. Springs kept the hot anions from pairing. So fast a quench leaves more disorder than a real glass has, and the composition may really crystallise or unmix.", "cell": "Number 4 of 6. One cell's values scatter about the glass's.", "atoms_in_the_cell": {"Mg": 6, "O": 64, "Si": 26, "Y": 4}, "structure": {"method": "A learned potential's quench, last relaxed in r²SCAN+rVV10 by our DFT code.", "cubic_cell_side_angstrom": 10.974, "positions_angstrom": {"Mg": [[0.83, 8.42, 6.77], [5.49, 5.19, 5.13], [10.21, 4.04, 10.83], [1.52, 10.69, 4.62], [3.15, 2.23, 3.46], [5.72, 2.43, 5.99]], "O": [[8.58, 7.56, 4.29], [1.52, 2.55, 6.93], [2.59, 7.91, 10.33], [2.16, 8.59, 5.02], [6.88, 1.85, 1.9], [4.94, 4.74, 3.24], [0.13, 6.61, 4.2], [9.6, 2.82, 3.09], [0.82, 5.17, 0.23], [6.56, 4.03, 9.18], [0.51, 9.43, 0.55], [6.44, 4.25, 6.56], [4.95, 6.99, 9.97], [9.97, 4.98, 5.9], [0.59, 2.8, 0.99], [9.24, 9.5, 10.0], [10.49, 7.11, 7.36], [0.77, 9.25, 8.96], [5.18, 3.38, 1.23], [4.1, 8.76, 3.55], [7.14, 0.27, 9.68], [3.22, 10.34, 9.37], [0.44, 10.32, 6.18], [1.62, 5.58, 6.02], [2.94, 3.45, 10.84], [1.11, 1.62, 3.35], [0.03, 4.59, 8.24], [2.53, 4.18, 2.29], [6.69, 9.3, 5.2], [3.09, 6.35, 3.76], [2.86, 1.1, 5.12], [4.53, 8.67, 0.96], [8.52, 3.93, 0.89], [7.23, 3.97, 3.24], [3.49, 3.65, 5.73], [9.29, 5.47, 2.8], [0.9, 2.52, 9.32], [7.83, 10.45, 1.09], [2.69, 8.35, 7.62], [8.58, 5.19, 8.05], [6.49, 0.71, 6.24], [2.66, 4.47, 8.14], [10.36, 1.64, 5.29], [10.14, 0.98, 7.84], [9.3, 2.53, 9.83], [5.43, 8.94, 8.05], [6.53, 6.58, 8.07], [3.76, 6.19, 1.18], [5.16, 2.36, 3.93], [5.54, 10.62, 2.38], [6.03, 6.97, 5.0], [4.2, 1.74, 7.29], [0.63, 10.17, 2.92], [6.55, 8.23, 2.74], [10.12, 7.96, 2.23], [3.27, 1.49, 1.53], [1.83, 8.0, 2.3], [4.94, 1.68, 10.31], [7.73, 0.19, 3.75], [10.92, 0.46, 10.3], [8.85, 10.57, 6.03], [4.16, 6.03, 6.46], [0.66, 3.89, 4.3], [6.93, 8.6, 10.14]], "Si": [[8.67, 4.01, 2.48], [5.88, 3.19, 2.74], [2.43, 8.98, 9.08], [6.97, 4.97, 7.96], [2.97, 2.13, 6.33], [1.29, 3.6, 8.19], [5.19, 9.05, 2.36], [10.79, 9.81, 10.11], [7.74, 9.98, 10.47], [3.0, 4.98, 6.62], [6.03, 7.77, 9.05], [4.06, 2.44, 0.44], [10.49, 1.66, 9.24], [0.47, 8.84, 2.06], [3.91, 7.41, 0.13], [9.72, 6.89, 3.38], [7.03, 0.29, 2.29], [10.22, 0.39, 6.33], [7.02, 7.97, 4.29], [9.99, 5.62, 7.42], [0.35, 5.26, 5.08], [10.89, 2.48, 4.01], [7.42, 10.77, 5.33], [3.62, 5.37, 2.56], [2.68, 7.91, 3.66], [1.69, 3.99, 0.81]], "Y": [[1.2, 0.79, 1.31], [7.16, 2.57, 10.57], [4.46, 8.15, 6.23], [5.07, 0.23, 8.66]]}}, "density": {"method": "The volume that VASP's r²SCAN+rVV10 gave after the learned potential's quench.", "known_error": "It was 4% from the measured density (root mean square) in 45 oxide glasses and dense films.", "g_per_cm3": 2.83}, "thermal_conductivity": {"method": "Calculated by the harmonic theory of Allen and Feldman, in r²SCAN+rVV10 without spin, by our plane-wave PAW DFT code. That relaxed the cell's atoms again at its volume, to 0.003 eV/Å, and found its force constants by perturbation theory, at 500 eV and Γ. They were interpolated to 4×4×4 wavevectors, with the long-ranged forces of the Born charges. A mode's diffusivity sums its couplings to the others by the heat flux, and we gave that sum's delta function a Gaussian's standard deviation of 1.4 meV, which is four spacings of the lower half of the modes. The modes have Bose–Einstein statistics, and the structure is frozen at every temperature. Anharmonicity, the long free paths of sound waves, any electrons' heat and a film's interfaces are left out.", "known_error": "It usually reads low, and it failed its check on films. For about 55 bulk oxide glasses at room temperature, it gave a median 0.8 of the measured value, and 0.65 to 1.1 for eight in ten. About a quarter of those were measured as diffusivities, which we multiplied by our own heat capacities. For 19 oxide and nitride films the median was 0.8 too, but that range was 0.5 to 1.6, and it predicted the changes between one laboratory's films no better than assuming none. In–Zn and In–Ga–Zn oxides read 0.45 to 0.75, and no oxide of Hf or Zr could be checked. Other temperatures are nearly unchecked, and the cold values can be much lower still, as Si₃N₄'s was at 100 K.", "at_300_k_w_per_m_k": 0.908, "along_x_y_and_z_at_300_k_w_per_m_k": [0.981, 0.895, 0.85], "by_temperature_w_per_m_k": {"100 K": 0.449, "150 K": 0.63, "200 K": 0.754, "250 K": 0.843, "300 K": 0.908, "400 K": 0.998, "500 K": 1.05, "600 K": 1.09}}, "dielectric_response": {"method": "Perturbation theory in r²SCAN+rVV10 by our DFT code, on a shifted 2×2×2 mesh, with the ions' part from the harmonic modes at Γ. One soft mode can dominate that part in a cell.", "known_error": "These weren't themselves checked against measurements. In 356 oxide cells both constants were a median 2% above those of a method in VASP, whose static constant erred by about 25% against measured oxides. That one was 1.6 to 1.8 times too high for five of nine films with much La or Zr, and only 0.4 to 0.6 of the four highest measured constants, those of Nb₂O₅, SrTa₂O₆, LaLuO₃ and a bismuth borate.", "electronic_dielectric_constant": 2.51, "static_dielectric_constant": 6.21, "mean_born_charges_e": {"Mg": 2.04, "O": -1.72, "Si": 3.23, "Y": 3.53}}, "run_times": ["r²SCAN+rVV10 relaxation, perturbation theory with a field and Allen–Feldman sums in our DFT code (100 atoms): 390 s on 16 vCPUs (AMD EPYC)."]}